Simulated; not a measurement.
{"formula": "ZnIn2Te4", "space_group": "P-42m", "property": "Raman spectrum", "method": {"name": "harmonic modes at Γ, from force constants by displacements in r²SCAN+rVV10, and Born charges and Raman tensors by perturbation theory in r²SCAN, with Placzek's formula for a powder's areas at 532 nm and 300 K, off resonance", "program": "The DFT code, with our own scripts for the modes, their symmetries and their areas", "known_error": "In our tests on 40 insulators, half of 110 measured Raman lines were met within 1.4%, and nine in ten within 7%; the line of largest area was the one that is measured strongest in 8 of 10 crystals (whose spectra we took from memory), and no efficiency was set against a measured one."}, "notes": ["Strongest means of largest area. Widths aren't calculated, and a narrow line may stand taller.", "Only a few kinds of bond are examined in naming a mode's motion, so it may also stretch others.", "Stability away from Γ wasn't calculated.", "The values leave out spin–orbit coupling.", "The remaining notes are on the crystal's structure and ground state.", "Without spin–orbit coupling, a narrow gap in r²SCAN+rVV10 of a compound of Sb, Te, Hg or Tl can be too wide as well as too narrow.", "With spin–orbit coupling a gap in r²SCAN+rVV10 is usually too narrow, so it needn't be nearer the real one than the gap without."], "caution": "Some of these results are doubtful; see the notes after them.", "structure": {"cell": {"a": 6.19, "c": 6.115}, "sites": [["Zn", "1a", 0, 0, 0], ["In", "2f", 0.5, 0, 0.5], ["Te", "4n", 0.2647, 0.2647, 0.2139]], "relaxed_in": "r²SCAN+rVV10", "starting_structure": "a calculated one from the Alexandria database"}, "values": {"lines_allowed_by_symmetry": 11, "strongest_line_cm-1": 109, "strongest_line_percent_of_area": 35, "strongest_line_efficiency_1e-9_per_cm_per_sr": 9400, "total_efficiency_1e-9_per_cm_per_sr": 27000, "lines": [{"frequency_cm-1": 48, "symmetry": "E", "area_percent_of_strongest": null, "kinetic_energy_and_motion": "Te 55%, In 26%, Zn 19%"}, {"frequency_cm-1": 64, "symmetry": "E", "area_percent_of_strongest": 78, "kinetic_energy_and_motion": "Te 65%, In 35%"}, {"frequency_cm-1": 66, "symmetry": "B2", "area_percent_of_strongest": 10, "kinetic_energy_and_motion": "Te 72%, Zn 28%"}, {"frequency_cm-1": 109, "symmetry": "A1", "area_percent_of_strongest": 100, "kinetic_energy_and_motion": "Te 100%"}, {"frequency_cm-1": 137, "symmetry": "A1", "area_percent_of_strongest": 66, "kinetic_energy_and_motion": "Te 100%"}, {"frequency_cm-1": 141, "symmetry": "B2", "area_percent_of_strongest": 4, "kinetic_energy_and_motion": "Zn 61%, Te 39%; stretches Zn–Te"}, {"frequency_cm-1": 142, "symmetry": "B1", "area_percent_of_strongest": 3, "kinetic_energy_and_motion": "Te 100%; stretches In–Te"}, {"frequency_cm-1": 153, "symmetry": "E", "area_percent_of_strongest": 21, "kinetic_energy_and_motion": "Te 50%, In 50%; stretches In–Te"}, {"frequency_cm-1": 168, "symmetry": "E", "area_percent_of_strongest": 4, "kinetic_energy_and_motion": "Te 48%, In 40%; stretches In–Te"}, {"frequency_cm-1": 180, "symmetry": "E", "area_percent_of_strongest": 1, "kinetic_energy_and_motion": "Zn 60%, In 22%, Te 18%; stretches Zn–Te"}, {"frequency_cm-1": 183, "symmetry": "B2", "area_percent_of_strongest": "<1", "kinetic_energy_and_motion": "In 71%, Te 26%; stretches In–Te"}], "optical_modes_by_where_symmetry_allows_them": {"Raman": "2A1 + B1", "Raman and infrared": "3B2 + 5E", "neither Raman nor infrared": "2A2"}, "mean_electronic_permittivity": 8.79}, "ground_state": {"method": "r²SCAN+rVV10", "program": "dft", "energy_above_hull_meV_per_atom": 0, "magnetic_order": "none"}, "notes_on_the_results": {"notes": ["Its lines under 50 cm⁻¹ aren't counted among the strongest, in the shares or in the efficiencies. They lie close to the laser's own line, and their areas go nearly as the inverse square of an unsure frequency. As calculated, and in percent of the strongest line above 50 cm⁻¹, the area is 41 at 48 cm⁻¹.", "The line at 64 cm⁻¹ is 78% as strong as the strongest, so the calculation's error could make them change places.", "In the vibration at 109 cm⁻¹, with the largest move of an atom taken as 0.1 Å, the first-order changes of length include +0.06 Å for Zn–Te (2.66 Å long) and +0.03 Å for In–Te (2.80 Å long).", "With a least direct gap of only 1.18 eV in r²SCAN+rVV10, the Raman strengths are rough, and in our test a gap of 1.2 eV gave ZnO the wrong strongest line. They grow fast as a gap narrows, so any error in the gap shows in them, and a laser of 2.33 eV that is near the real gap, or above it, gives other strengths, by resonance.", "Polar modes are given at their transverse frequencies, with only the Raman area that is scattered within about 15 cm⁻¹ of those. Their longitudinal and oblique waves scatter at other frequencies, up to 196 cm⁻¹, and are left out of the lines, the total and the shares."]}, "run_times": {"this_property": ["r²SCAN+rVV10 finite-difference Γ-point phonons with their ground state (7 atoms, 5×5×5 k-mesh): 54 s on 16 vCPUs (Intel Xeon).", "r²SCAN DFPT permittivity and Born charges with their ground state (7 atoms, 5×5×5 k-mesh, 7×7×7 k-mesh for the density and further k-points of its own for the field's response): 21 s on 16 vCPUs (AMD EPYC).", "r²SCAN DFPT Raman tensors and χ⁽²⁾ with their ground state (7 atoms, 4×4×4 k-mesh, 7×7×7 k-mesh for the density and further k-points of its own for the field's response): 3.4 min on 16 vCPUs (AMD EPYC).", "Together these used 75 vCPU-minutes."]}}